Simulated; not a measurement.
{"formula": "Ca2MnInO5", "space_group": "P2_1", "property": "relaxed structure and formation energy", "method": {"name": "r²SCAN+U (U = 1.7 eV on Mn)", "program": "dft", "known_error": "On oxides and halides with a U in our tests, it missed measured formation enthalpies by 0.03 eV per atom and volumes by 1% on average. Its competing phases and elements may have used any of our builds. Put on one zero, their energies agreed within 0.13 meV per atom in nine of ten, but about one magnetic run in fifty ended in another state."}, "notes": ["A learned potential took the relaxation's first steps, and DFT finished it. No distortion of lower symmetry was looked for, except any that an order of spins or orbitals brings, so the crystal may be unstable against one.", "The hull is built from a list of measured and predicted phases of these elements, in the same method. Most of those were relaxed by a learned potential and then loosely by DFT, which in a few left the potential's cell as it was.", "The energies of the metals with a U, and of O₂, F₂ and Cl₂, each have a shift that is fitted to measured formation enthalpies.", "A label such as Ca1 counts that element's sites, in the structure's order.", "The formation energy is relative to fcc Ca, Mn's fitted energy, tetragonal In and O₂'s fitted energy.", "Our list of phases has no other structure of this formula, so none was compared.", "Its gap is called direct or indirect in the zone of the magnetic cell, which is twice as large as the crystal's primitive cell and folds its bands.", "In our tests on oxides, the gap in r²SCAN with a U missed measured ones by 0.5 eV on average, and was about as often too wide as too narrow.", "r²SCAN+U can choose the wrong magnetic order, or give one to a crystal that really has none."], "caution": "Some of these results are doubtful; see the notes after them.", "structure": {"cell": {"a": 3.274, "b": 10.751, "c": 6.612, "beta": 103.91}, "sites": [["Ca", "2a", 0.0482, 0, 0.1735], ["Ca", "2a", 0.1577, 0.6221, 0.2963], ["Mn", "2a", 0.4354, 0.7708, 0.9412], ["In", "2a", 0.2451, 0.3524, 0.4401], ["O", "2a", 0.0695, 0.3754, 0.1117], ["O", "2a", 0.2495, 0.9903, 0.5314], ["O", "2a", 0.2901, 0.7238, 0.6418], ["O", "2a", 0.4261, 0.3167, 0.7672], ["O", "2a", 0.4506, 0.1033, 0.9795]], "relaxed_in": "r²SCAN+U (U = 1.7 eV on Mn)", "before_relaxation": {"source": "a calculated one from the Alexandria database", "space_group": "Cmc2_1", "cell": {"a": 3.333, "b": 12.925, "c": 11.016}, "sites": [["Ca", "4a", 0, 0.0832, 0], ["Ca", "4a", 0, 0.1503, 0.3703], ["Mn", "4a", 0, 0.4684, 0.2269], ["In", "4a", 0, 0.2212, 0.6395], ["O", "4a", 0, 0.0565, 0.6234], ["O", "4a", 0, 0.2631, 0.0025], ["O", "4a", 0, 0.3172, 0.2674], ["O", "4a", 0, 0.3845, 0.6814], ["O", "4a", 0, 0.4905, 0.8948]]}}, "values": {"formation_energy_eV_per_atom": -2.524, "energy_above_hull_meV_per_atom": 81, "band_gap_eV": 1.83, "gap_is_direct": true, "least_direct_gap_eV": 1.83, "density_g_per_cm3": 4.85, "volume_Å3_per_atom": 12.55, "magnetic_order": "antiferromagnetic", "kind_of_order_is_decided_in_this_method": true, "net_moment_μB_per_formula_unit": 0.0, "dimensions_of_bonding": 3, "is_polar": true, "nearest_neighbours_Å": {"Mn–O": 1.89, "In–O": 2.12, "Ca–O": 2.27}, "neighbours": {"Ca1": "7 O (6 at 2.27 to 2.60 and 1 at 3.03 Å) [1 more O at 3.27 Å]", "Ca2": "8 O at 2.36 to 2.91 Å", "Mn": "5 O at 1.89 to 2.07 Å [MnO₅ trigonal bipyramid]", "In": "6 O at 2.12 to 2.24 Å [InO₆ octahedron, angles 79 to 98°]", "O1": "2 Mn at 1.96 and 2.07 Å, 1 In at 2.12 Å and 2 Ca at 2.27 and 2.91 Å", "O2": "2 In at 2.20 and 2.24 Å and 3 Ca (1 at 2.30, 1 at 2.41 and 1 at 2.45 Å)", "O3": "1 Mn at 1.99 Å, 2 In at 2.20 and 2.22 Å and 2 Ca at 2.48 and 3.03 Å", "O4": "1 Mn at 1.94 Å, 1 In at 2.14 Å (Mn–O–In 175°) and 4 Ca at 2.58 to 2.80 Å", "O5": "1 Mn at 1.89 Å and 4 Ca at 2.33 to 2.48 Å"}, "shortest_distances_of_other_pairs_Å": {"Ca–In": 3.04, "Mn–In": 3.06, "Ca–Mn": 3.15, "Ca–Ca": 3.27, "Mn–Mn": 3.27, "In–In": 3.27}, "lowest_mixture_of_other_formulas": [{"formula": "CaIn2O4", "space_group": "Pnma", "share_of_atoms": 0.389, "formation_energy_eV_per_atom": -2.349, "structure_is_by_analogy": true}, {"formula": "CaMn2O4", "space_group": "Pbcm", "share_of_atoms": 0.389, "formation_energy_eV_per_atom": -2.469}, {"formula": "CaO", "space_group": "Fm-3m", "share_of_atoms": 0.222, "formation_energy_eV_per_atom": -3.293, "structure_is_from": "the Materials Project"}], "energy_above_that_mixture_meV_per_atom": 81}, "notes_on_the_results": {"notes": ["The crystal's relaxation began in space group Cmc2_1 with 18 atoms in the primitive cell, and didn't keep that symmetry.", "Through its 7 O, Ca1 shares a face with 1 Ca, edges with 4 Ca, 3 Mn and 2 In, and corners with 5 Ca, 1 Mn and 3 In. Through its 8 O, Ca2 shares faces with 3 Ca and 1 In, edges with 2 Ca, 2 Mn and 2 In, and corners with 5 Ca, 3 Mn and 2 In. Through its 5 O, Mn shares edges with 5 Ca and 2 In, and corners with 4 Ca, 2 Mn (Mn–O–Mn 109°) and 1 In. Through its 6 O, In shares a face with 1 Ca, edges with 4 Ca, 2 Mn and 2 In, and corners with 5 Ca and 1 Mn.", "Occupations of the d shells' natural orbitals, out of 1 for each spin, with U = 1.7 eV on Mn: Mn, majority 1.00 × 2, 0.99, 0.98, 0.46 and minority 0.25, 0.15, 0.12, 0.09, 0.07.", "The electrons with a U may settle in several states, and this is the lowest that a search found in this cell."]}, "run_times": {"relaxation_and_ground_state": ["The learned potential PET-OMat, first guess at the structure, which DFT may not use (18 atoms): 8 s on 4 vCPUs (Intel Xeon).", "r²SCAN+U single point, 11 runs (spin-polarised): from 26 s (18 atoms, 64 k-points, light settings) to 44 s (36 atoms, 12 k-points, light settings) on 4 vCPUs (AMD EPYC), summing to 6.1 min.", "r²SCAN+U single point, 28 runs (spin-polarised): from 12 s (18 atoms, 48 k-points, light settings) to 71 s (36 atoms, 96 k-points) on 16 vCPUs, summing to 12 min.", "r²SCAN+U search for the lowest filling of the orbitals, 3 runs (spin-polarised, light settings): from 18 s (18 atoms, 12 k-points) to 45 s (36 atoms, 8 k-points) on 4 vCPUs (AMD EPYC), summing to 81 s.", "r²SCAN+U relaxation, 4 runs (spin-polarised): from 26 s (18 atoms, 96 k-points, 6 steps) to 47 s (36 atoms, 24 k-points, 9 steps) on 16 vCPUs (AMD EPYC), summing to 2.1 min.", "r²SCAN+U single point with band energies, 2 runs (36 atoms, 96 k-points, spin-polarised): 1.7 min (bands at 21 k-points) and 2.3 min (bands at 78 k-points) on 16 vCPUs (AMD EPYC).", "Together these used 5.4 vCPU-hours."]}}